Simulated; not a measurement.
{"formula": "RbK2Cu2Cl6", "space_group": "C2/m", "property": "relaxed structure and formation energy", "method": {"name": "r²SCAN+rVV10", "program": "dft"}, "notes": ["A learned potential took the relaxation's first steps, and DFT finished it. No distortion of lower symmetry was looked for, except any that an order of spins or orbitals brings, so the crystal may be unstable against one.", "The hull is built from a list of measured and predicted phases of these elements, in the same method. Most of those were relaxed by a learned potential and then loosely by DFT, which in a few left the potential's cell as it was.", "In our tests the cohesive energies of 22 transition metals missed by 0.4 eV per atom on average, and a compound carries its elements' errors in proportion.", "The states at the Fermi level are averaged over about 0.1 eV.", "A label such as Cl1 counts that element's sites, in the structure's order.", "The formation energy is relative to bcc Rb, bcc K, fcc Cu and Cl₂ molecules.", "Our list of phases has no other structure of this formula, so none was compared.", "r²SCAN binds monovalent Cu in halides too weakly against divalent Cu and the metal, by 0.3 to 0.5 eV for each Cu atom in our tests against measurement. So it makes the real CuCl, CuBr and CuI unstable, and halides with less Cu too stable.", "Without a U, r²SCAN+rVV10 can turn an insulating oxide or halide with moments into a metal.", "r²SCAN+rVV10 can give a metal moments that are too large, or that the real one lacks, and can choose the wrong order."], "caution": "Some of these results are doubtful; see the notes after them.", "values": {"formation_energy_eV_per_atom": -1.552, "energy_above_hull_meV_per_atom": 57, "cohesive_energy_eV_per_atom": 3.26, "band_gap_eV": 0.0, "states_at_fermi_level_per_eV_per_atom": 0.48, "unenhanced_sommerfeld_coefficient_mJ_per_K2_per_mol_of_atoms": 1.14, "density_g_per_cm3": 2.63, "volume_Å3_per_atom": 28.85, "magnetic_order": "ferromagnetic", "kind_of_order_is_decided_in_this_method": false, "net_moment_μB_per_formula_unit": 1.0, "dimensions_of_bonding": 3, "is_polar": false, "nearest_neighbours_Å": {"Cu–Cl": 2.19, "K–Cl": 3.12, "Rb–Cl": 3.3}, "neighbours": {"Rb": "10 Cl (2 at 3.30, 4 at 3.34 and 4 at 3.95 Å) and 4 Cu at 3.94 Å", "K": "7 Cl at 3.12 to 3.19 Å", "Cu": "4 Cl (1 at 2.19, 2 at 2.22 and 1 at 2.81 Å) [CuCl₄, with angles of 91, 95, 108 and 125°]", "Cl1": "2 Cu at 2.19 and 2.81 Å (89° apart), 1 K at 3.13 Å and 3 Rb (1 at 3.30 and 2 at 3.95 Å)", "Cl2": "1 Cu at 2.22 Å, 3 K (1 at 3.12, 1 at 3.16 and 1 at 3.19 Å) and 1 Rb at 3.34 Å"}, "shortest_distances_of_other_pairs_Å": {"K–Cu": 3.42, "Cu–Cu": 3.53, "K–K": 3.71}, "lowest_mixture_of_other_formulas": [{"formula": "RbCuCl3", "space_group": "I4/mcm", "share_of_atoms": 0.455, "formation_energy_eV_per_atom": -1.451, "structure_is_from": "the Materials Project"}, {"formula": "K2Cu2Cl5", "space_group": "Ima2", "share_of_atoms": 0.273, "formation_energy_eV_per_atom": -1.447, "structure_is_from": "Alexandria"}, {"formula": "KCl", "space_group": "Fm-3m", "share_of_atoms": 0.242, "formation_energy_eV_per_atom": -2.288, "structure_is_from": "the Materials Project"}, {"formula": "Cu", "share_of_atoms": 0.03}], "energy_above_that_mixture_meV_per_atom": 57}, "structure": {"cell": {"a": 10.108, "b": 7.038, "c": 9.329, "beta": 107.02}, "sites": [["Rb", "2a", 0, 0, 0], ["K", "4i", 0.1848, 0, 0.6132], ["Cu", "4i", 0.4749, 0, 0.1794], ["Cl", "4i", 0.3149, 0, 0.9619], ["Cl", "8j", 0.0517, 0.2451, 0.3184]], "relaxed_in": "r²SCAN+rVV10", "before_relaxation": {"source": "a calculated one from the Alexandria database", "space_group": "C2/m", "cell": {"a": 10.742, "b": 7.188, "c": 9.536, "beta": 109.1}, "sites": [["Rb", "2a", 0, 0, 0], ["K", "4i", 0.1842, 0, 0.63], ["Cu", "4i", 0.4648, 0, 0.1958], ["Cl", "4i", 0.3083, 0, 0.982], ["Cl", "8j", 0.0587, 0.2478, 0.3229]]}}, "notes_on_the_results": {"notes": ["Through its 4 Cl, Cu shares an edge with 1 Cu. That count leaves out Rb and K.", "The magnetic order is undecided, since the lowest states are too close to rank with confidence.", "Its Fermi level lies about 0.2 eV above a gap of about 0.3 eV, with 1 electron between them for every 11 atoms, and about 0.2 eV below a gap of about 3.2 eV, with 1 hole between them for every 11 atoms."], "on_the_method": {"known_error": "On compounds with a large volume per atom in our tests, it missed measured formation enthalpies by 0.06 eV per atom and volumes by 1.7% on average. Its competing phases and elements may have used any of our builds. Put on one zero, their energies agreed within 0.13 meV per atom in nine of ten, but about one magnetic run in fifty ended in another state."}}, "run_times": {"relaxation_and_ground_state": ["The learned potential PET-MAD, first guess at the structure, which DFT may not use (11 atoms): 9 s on 4 vCPUs (AMD EPYC).", "r²SCAN+rVV10 single point, 2 runs (11 atoms): 6 s (96 k-points, light settings) and 9 s (30 k-points, spin-polarised) on 4 vCPUs (AMD EPYC).", "r²SCAN+rVV10 single point, 18 runs (spin-polarised): from 9 s (22 atoms, 60 k-points, light settings) to 59 s (22 atoms, 162 k-points) on 16 vCPUs, summing to 6.0 min.", "r²SCAN+rVV10 relaxation (11 atoms, 128 k-points, spin-polarised, 7 steps): 29 s on 16 vCPUs (Intel Xeon).", "r²SCAN+rVV10 single point with band energies, 2 runs (11 atoms, 324 k-points, spin-polarised): 31 s (bands at 10 k-points) and 64 s (bands at 232 k-points) on 16 vCPUs (Intel Xeon).", "Together these used 2.2 vCPU-hours."]}}